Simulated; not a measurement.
{"material": "amorphous Al₇₅Ba₂₀Si₅ oxide", "family": "optical oxide films and glasses", "design": {"base": "Al", "second": "Ba", "second_percent": 20, "third": "Si", "third_percent": 5, "fourth": null, "fourth_percent": 0}, "nominal_atomic_percent": {"Al": 30.93, "Ba": 8.25, "O": 58.76, "Si": 2.06}, "method": "One cell of this glass, which learned potentials quenched from the melt and DFT then relaxed. One cell's values scatter about the glass's. Springs kept the hot anions from pairing. So fast a quench leaves more disorder than a real glass has, and the composition may really crystallise or unmix. VASP then calculated the cells in r²SCAN+rVV10 at one k-point, without spin. A cell counts as relaxed if no force is over 0.15 eV/Å. A learned potential proposes how the ions follow a strain or a field, and directions in which it slides are pinned. That can leave one cell's modulus a fifth too high. The moduli are Voigt's averages, an upper bound. Neighbours are counted within 1.32 times the cation's usual distance to its three nearest anions, and their means are over the cations. The mean bond length averages each kind of bond's median. The formation energy is from the elements' crystals and molecules, whose runs had their own cutoff and k-meshes, with no correction. The electrons' responses are plain r²SCAN's. The spectrum is of independent electrons on a finer mesh, with the empty bands raised by HSE06's shift. Tauc's line is fitted where α is 30,000 to 200,000 per cm, and no gap is given where it ends well below the cells' lowest transitions. The index is at 633 nm, from ε∞ in a finite field, with that spectrum's dispersion.", "check_against_measurements": {"summary": "Against measurements on dense films and bulk glasses of oxides and oxynitrides, this method's mean error, and its root-mean-square error in a change, were: density 1% low and 5% (45 cases); Young's modulus 18% low and 21% (29 cases); index 1% high and 3% (34 cases); dielectric constant κ 3% low and 37% (76 cases); Tauc gap 13% low and 23% (31 cases, and 1 with no value). Over amorphous materials of all sorts, they were 1% high and 2% for 50 bond lengths, and 1% high and 13% for 53 coordination numbers. No formation energy or thermal conductivity was compared.", "properties": {"density": {"bar": "met", "least_change_taken_as_resolved": "12%"}, "Young's modulus": {"bar": "missed, with an error in a change of 21% (23% among films), against a bar of 11% and 64% for predicting no change", "least_change_taken_as_resolved": "26%"}, "refractive index": {"bar": "missed, with an error in a change of 4.1% among films, against a bar of 3.5% and 19% for predicting no change", "least_change_taken_as_resolved": "7%"}, "dielectric constant κ": {"bar": "missed, with an error in a change of 37% (45% among films), against a bar of 15% and 90% for predicting no change", "least_change_taken_as_resolved": "57%"}, "Tauc gap": {"bar": "missed, with an error in a change of 23%, against a bar of 9% and 39% for predicting no change", "least_change_taken_as_resolved": "26%"}, "mean bond length": {"bar": "missed, with an error in a change of 2.7% among films, against a bar of 2% and 22% for predicting no change", "least_change_taken_as_resolved": "4%"}, "mean coordination number": {"bar": "missed, with an error in a change of 13% (15% among films), against a bar of 10% and 69% for predicting no change", "least_change_taken_as_resolved": "17%"}}}, "atoms_in_the_cell": {"Al": 30, "Ba": 8, "O": 57, "Si": 2}, "density_g_per_cm3": 3.688, "youngs_modulus_gpa": 97.146, "mean_coordination": 5.0, "mean_bond_length_angstrom": 2.113, "formation_energy_ev_per_atom": -3.249, "static_dielectric_constant": 9.899, "refractive_index": 1.681, "tauc_gap_ev": 5.814, "bulk_modulus_gpa": 83.52, "shear_modulus_gpa": 37.188, "electronic_dielectric_constant": 2.779, "hse06_gap_between_levels_at_gamma_ev": 5.481, "failures": [], "structure_from_the_learned_potential": {"cubic_cell_side_angstrom": 10.911, "positions_angstrom": {"Al": [[5.882, 9.792, 6.851], [3.608, 1.16, 6.647], [5.378, 4.192, 0.212], [0.215, 9.026, 5.346], [2.913, 8.949, 6.611], [4.932, 8.81, 4.078], [7.012, 3.198, 9.268], [3.453, 2.076, 3.566], [9.921, 9.885, 2.447], [0.958, 2.979, 1.828], [10.358, 7.99, 8.398], [7.175, 0.281, 3.532], [4.027, 4.12, 8.058], [6.495, 2.875, 3.524], [7.74, 8.945, 8.925], [8.016, 6.43, 7.305], [3.784, 9.969, 1.545], [6.901, 1.392, 6.453], [1.926, 6.45, 8.063], [6.497, 4.574, 6.88], [9.436, 4.303, 3.222], [9.003, 10.563, 6.775], [1.07, 10.611, 8.119], [4.994, 1.463, 1.273], [10.657, 5.302, 6.366], [8.133, 8.371, 0.556], [6.103, 10.809, 10.038], [10.843, 6.505, 3.6], [9.748, 2.382, 7.91], [1.887, 8.78, 3.318]], "Ba": [[7.763, 7.129, 3.81], [0.296, 1.887, 4.993], [1.924, 2.611, 9.704], [5.155, 6.923, 9.091], [9.358, 5.232, 10.58], [3.271, 5.268, 4.596], [2.035, 6.44, 0.482], [8.715, 1.602, 0.701]], "O": [[0.405, 9.684, 3.485], [3.837, 0.786, 2.412], [7.309, 5.23, 8.392], [9.745, 6.599, 7.353], [8.808, 0.16, 3.025], [6.004, 9.735, 8.639], [6.995, 1.638, 4.707], [10.379, 3.716, 7.007], [3.546, 9.285, 3.198], [10.216, 7.624, 4.793], [6.312, 9.692, 3.581], [10.497, 4.972, 4.59], [1.969, 8.663, 5.162], [4.343, 8.29, 0.894], [10.267, 2.915, 2.587], [3.368, 2.596, 7.594], [4.666, 8.905, 5.86], [5.278, 0.59, 6.722], [0.91, 4.165, 0.555], [4.81, 5.03, 6.777], [7.487, 5.585, 5.856], [10.29, 10.495, 5.683], [9.772, 5.819, 2.362], [2.922, 1.412, 5.082], [2.847, 5.173, 8.889], [9.232, 9.524, 8.188], [10.426, 10.407, 0.825], [4.816, 3.224, 3.791], [0.636, 8.99, 7.399], [2.679, 10.634, 7.266], [7.725, 4.065, 3.322], [5.215, 4.035, 9.353], [7.483, 9.792, 10.604], [6.64, 2.915, 7.35], [2.089, 3.13, 3.156], [5.137, 7.169, 3.227], [7.127, 7.899, 7.579], [0.212, 1.235, 7.976], [8.631, 1.345, 7.024], [6.59, 1.522, 9.872], [9.073, 8.459, 1.977], [4.82, 10.86, 0.319], [1.403, 5.813, 6.524], [8.759, 7.719, 9.879], [1.405, 10.641, 9.841], [6.818, 7.309, 1.09], [1.234, 1.398, 0.993], [4.334, 2.943, 0.76], [0.66, 6.981, 9.236], [3.118, 7.723, 7.817], [6.506, 1.518, 2.248], [8.887, 2.942, 9.309], [7.388, 10.306, 6.154], [7.105, 3.94, 0.104], [1.504, 7.046, 2.995], [2.031, 9.689, 1.271], [4.76, 5.736, 0.891]], "Si": [[5.274, 7.147, 1.56], [1.049, 10.756, 0.501]]}}, "structure_relaxed_by_dft": {"cubic_cell_side_angstrom": 10.9, "positions_angstrom": {"Al": [[5.864, 9.789, 6.854], [3.595, 1.161, 6.633], [5.363, 4.177, 0.207], [0.218, 9.004, 5.354], [2.914, 8.941, 6.607], [4.933, 8.803, 4.077], [7.003, 3.205, 9.237], [3.43, 2.077, 3.562], [9.909, 9.875, 2.453], [0.939, 2.976, 1.822], [10.347, 7.986, 8.411], [7.167, 0.29, 3.517], [4.019, 4.129, 8.038], [6.48, 2.877, 3.518], [7.734, 8.943, 8.924], [8.02, 6.416, 7.316], [3.78, 9.956, 1.546], [6.899, 1.381, 6.445], [1.929, 6.452, 8.056], [6.497, 4.565, 6.857], [9.421, 4.303, 3.218], [9.004, 10.565, 6.783], [1.073, 10.594, 8.111], [4.976, 1.46, 1.28], [10.654, 5.301, 6.356], [8.138, 8.364, 0.56], [6.086, 10.8, 10.026], [10.835, 6.498, 3.591], [9.754, 2.387, 7.899], [1.888, 8.782, 3.309]], "Ba": [[7.76, 7.112, 3.807], [0.268, 1.855, 4.967], [1.975, 2.591, 9.716], [5.149, 6.923, 9.096], [9.353, 5.205, 10.57], [3.275, 5.284, 4.583], [2.019, 6.428, 0.486], [8.707, 1.594, 0.674]], "O": [[0.407, 9.683, 3.485], [3.822, 0.782, 2.416], [7.306, 5.204, 8.388], [9.747, 6.591, 7.356], [8.803, 0.17, 3.019], [5.983, 9.719, 8.637], [6.975, 1.635, 4.696], [10.381, 3.717, 6.993], [3.55, 9.27, 3.197], [10.206, 7.61, 4.788], [6.313, 9.687, 3.582], [10.489, 4.965, 4.581], [1.972, 8.661, 5.16], [4.339, 8.284, 0.89], [10.233, 2.912, 2.567], [3.363, 2.604, 7.572], [4.664, 8.893, 5.856], [5.264, 0.596, 6.712], [0.894, 4.147, 0.532], [4.811, 5.032, 6.76], [7.499, 5.585, 5.859], [10.28, 10.471, 5.682], [9.767, 5.811, 2.351], [2.901, 1.407, 5.073], [2.851, 5.181, 8.886], [9.228, 9.536, 8.199], [10.403, 10.369, 0.817], [4.797, 3.217, 3.773], [0.635, 8.973, 7.394], [2.68, 10.621, 7.261], [7.709, 4.073, 3.342], [5.203, 4.037, 9.335], [7.465, 9.779, 10.603], [6.635, 2.908, 7.333], [2.069, 3.132, 3.147], [5.139, 7.163, 3.224], [7.133, 7.883, 7.593], [0.221, 1.231, 7.967], [8.641, 1.366, 6.993], [6.585, 1.515, 9.824], [9.067, 8.443, 1.989], [4.81, 10.85, 0.322], [1.412, 5.813, 6.516], [8.783, 7.726, 9.876], [1.41, 10.632, 9.833], [6.815, 7.302, 1.076], [1.204, 1.39, 1.003], [4.306, 2.928, 0.739], [0.67, 6.978, 9.235], [3.126, 7.719, 7.814], [6.494, 1.519, 2.239], [8.879, 2.939, 9.292], [7.379, 10.315, 6.187], [7.09, 3.922, 0.103], [1.507, 7.042, 2.996], [2.025, 9.677, 1.284], [4.754, 5.725, 0.891]], "Si": [[5.271, 7.138, 1.556], [1.039, 10.735, 0.504]]}}, "run_times": ["melt and quench on the learned potential PET-MAD-S 1.6 (with VASP's single points, to correct its pressure), 6 runs (97 atoms): 3,511 to 10,864 s each on 4 vCPUs (AMD EPYC, Intel Xeon).", "r²SCAN+rVV10 relaxation in VASP, 6 runs (97 atoms): 221 to 686 s each on 16 vCPUs (AMD EPYC, Intel Xeon).", "r²SCAN response to a field in VASP, 4 runs (97 atoms): 1,077 to 2,407 s each on 16 vCPUs (AMD EPYC).", "r²SCAN+rVV10 force constants in VASP, 4 runs (97 atoms): 405 to 702 s each on 16 vCPUs (AMD EPYC, Intel Xeon).", "r²SCAN+rVV10 elastic constants in VASP, 6 runs (97 atoms): 728 to 1,331 s each on 16 vCPUs (AMD EPYC, Intel Xeon).", "HSE06 levels in VASP, 4 runs (97 atoms): 152 to 298 s each on 16 vCPUs (AMD EPYC).", "r²SCAN optical spectrum in VASP, 4 runs (97 atoms): 348 to 661 s each on 16 vCPUs (AMD EPYC, Intel Xeon)."]}